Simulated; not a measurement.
{"formula": "CsNa2LiH4", "space_group": "Cmcm", "property": "electric field gradients and quadrupole couplings", "method": {"name": "r²SCAN", "program": "dft", "known_error": "In our tests on 74 crystals, 83 quadrupole couplings of various elements lay typically 10% from the measured ones, and within 25% four times in five, though small ones can be far off."}, "notes": ["The gradients are for atoms at rest. Vzz is the tensor's principal value of largest size. A coupling is the size of eQVzz/h, for the isotope's tabulated quadrupole moment Q (Stone, IAEA, INDC(NDS)-0833, 2021). A site's number counts its element's sites in the structure's order.", "Our tests had no ²H.", "The remaining notes are on the crystal's structure and ground state.", "The gap in r²SCAN is typically 20 to 30% too narrow, by our tests."], "values": {"sites": {"Cs": {"Vzz_1e21_V_per_m2": 8.86, "asymmetry": 0.05, "isotope": "133Cs", "quadrupole_coupling_size_MHz": 0.734, "highest_NQR_line_MHz": 0.157}, "Na": {"Vzz_1e21_V_per_m2": 0.092, "asymmetry": 0.36, "Vzz_axis": "at 86° to the line to its nearest atom, an H", "isotope": "23Na", "quadrupole_coupling_size_MHz": 0.231, "highest_NQR_line_MHz": 0.118}, "Li": {"Vzz_1e21_V_per_m2": 0.165, "asymmetry": 0.49, "isotope": "7Li", "quadrupole_coupling_size_MHz": 0.16, "highest_NQR_line_MHz": 0.083}, "H1": {"Vzz_1e21_V_per_m2": -0.045, "asymmetry": 0.06, "isotope": "2H", "quadrupole_coupling_size_MHz": 0.0031, "highest_NQR_line_MHz": 0.0024}, "H2": {"Vzz_1e21_V_per_m2": 0.157, "asymmetry": 0.19, "isotope": "2H", "quadrupole_coupling_size_MHz": 0.011, "highest_NQR_line_MHz": 0.009}, "H3": {"Vzz_1e21_V_per_m2": 0.19, "asymmetry": 0.11, "isotope": "2H", "quadrupole_coupling_size_MHz": 0.013, "highest_NQR_line_MHz": 0.01}}}, "structure": {"cell": {"a": 3.624, "b": 12.467, "c": 11.895}, "sites": [["Cs", "4c", 0, 0.0972, 0.25], ["Na", "8f", 0, 0.3618, 0.0457], ["Li", "4c", 0, 0.8257, 0.25], ["H", "4a", 0, 0, 0], ["H", "4c", 0, 0.3914, 0.25], ["H", "8f", 0, 0.2513, 0.6154]], "relaxed_in": "r²SCAN", "starting_structure": "a calculated one from the Alexandria database"}, "ground_state": {"method": "r²SCAN", "program": "dft", "energy_above_hull_meV_per_atom": 36, "magnetic_order": "none"}, "run_times": {"this_property": ["r²SCAN single point with electric field gradients (16 atoms, 180 k-points): 14 s on 4 vCPUs (Intel Xeon)."]}}